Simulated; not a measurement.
{"kind": "the pinning of a ferroelectric domain wall by a point defect", "material": "ZrO₂", "phase": "the polar orthorhombic phase (Pca2₁), with its long axis a, its polar and spacer layers of oxygen stacked along b, and its polar axis c. Its non-polar parent is taken as the cubic fluorite", "condition": "on its own relaxed lattice", "wall": "180° wall on (100), with the tetragonal pattern reversed and the polar layers in register", "domains": "B is A under the operation (a,b,−c) about a cation's site of the cubic fluorite. The tetragonal pattern is the oxygen columns' alternating shift along a.", "route": "As the wall moves, the threefold oxygens pass through the cations' plane, into the next tetrahedron along c.", "defect": "a vacancy of O, neutral", "site": "at (0.25, 0.75, 0.25) of the non-polar parent's cell. The oxygen's site has 3 cation neighbours in A and 3 in B", "method": "Plane-wave PAW DFT at 0 K, with no applied field and no zero-point energy, in our DFT code, whose builds are named with the runs below. The main method is r²SCAN+rVV10, on whose forces the structures were relaxed. The periodic cell has 192 sites and two walls, and is 42 Å long. Its vectors are held at the clean cell's, midway through a step. The defect repeats every 7.2 Å along the wall, one to 51 Å², and every energy is for that area. One wall was put at 6 places, 2.6 Å apart. At each, the defect began on its own site, wherever the switching had carried that, and its diffusion wasn't searched. Deep in a domain the defect lies 10.6 Å or more from either wall. Each time DFT relaxed it, the learned potential PET-MAD then relaxed 11 shaken copies, and DFT tried the lowest other forms that it found, and those from the wall's other places, if any. PET-MAD also relaxed up to 22 starts each time with one nearby oxygen moved by about 1 Å. DFT tried up to three low forms from those, and any like forms from the other places, short of a hop, which lowered none of the structures. Switching carries the defect along, and a wall that leaves it behind wasn't calculated. A wall's stated distance leaves out any slide or lean of under a fifth of a step. At its lowest place, the host's moves and any empty site count from a clean cell whose wall lies only about there, which can shift them by 0.1 Å or more. A climbing elastic band joins each place to the next. It began on the clean wall's path, and on another too where PET-MAD found a lower one from other orders of the moving rows. The values in r²SCAN, PBEsol, LDA and HSE06 are single points on the main method's structures, stretched to each one's own lattice, which tend to agree better than separate relaxations would. Our DFT code's energies are on a shifted 2×2×1 k-mesh, at a cutoff of 540 eV (510 in HSE06). Its search for lower electronic states was on for each of those points. They began as closed shells, and all of the main method's were also tested with spin.", "numerical_checks": "For 55 cases in AlN, GaN and ZnO, a cell of 1.5 or 2 times the area, with longer columns, changed 54 bindings by 0.012 eV on average (7% of their mean size, and 0.15 eV at most, though some under 0.04 eV rose by half or more), and one by 0.22 eV, or 46% (GaN's N vacancy with a charge of +3, which took another form in the wider cell). But the barrier through the defect, less the clean wall's, fell in 46 of the 47 that have one, on average by about 100% of its mean size, and in nine enough to change its sign. For three defects in PbTiO₃, at 2.25 times the area, those two changes were 27% and 87%. For six at HfO₂'s Pbca wall, at twice the area, they were 7% and 104%, and for a charged vacancy the second changed sign. At another of HfO₂'s (010) walls three bindings fell by 8 to 38%, most for a charged vacancy that had held the wall partway through a step. So barriers, and such bindings, hold only for the cell that is named. Other walls of fluorites, and the niobates, hadn't been compared so. In 16 cases VASP's bindings on the same structures differed by 4% on average. Three times as many shaken copies changed none of 15 defects in AlN, HfO₂ and PbTiO₃ by over 1 meV, but shakes can miss a lower form altogether. Only fluorites can have had such starts, and the method says if they did. ", "series": ["The 180° wall on (100), with the tetragonal pattern reversed and the polar layers in register, moving so that the threefold oxygens pass through the cations' plane, into the next tetrahedron along c, in ZrO₂, on its own relaxed lattice, with a defect at (0.25, 0.75, 0.25) of the non-polar parent's cell, in a supercell of 192 sites, changing the defect", "The 180° wall on (100), with the tetragonal pattern reversed and the polar layers in register, moving so that the threefold oxygens pass through the cations' plane, into the next tetrahedron along c, with a vacancy of O, neutral, at (0.25, 0.75, 0.25) of the non-polar parent's cell, in a supercell of 192 sites, changing the crystal"], "lab_check": "No measured wall energy, barrier or binding energy was found for HfO₂ or ZrO₂, so these values are unchecked. Of the first twelve 180° walls calculated in Hf₀.₅Zr₀.₅O₂, the main method's lowest is the one that is locally Pbca, which is the one that has been imaged (PMC8814215). That is a weak test, since earlier calculations agree. A preprint's line scans find more La at two of HfO₂'s walls than in the domains (arXiv:2603.15041), and our mark, set beforehand, was that La paired with a vacancy binds by over 0.05 eV at more than half of the walls. It does so at four of the six that were calculated, one of them by only 0.07 eV, and the other two give no binding, since the vacancy hops. That too is weak, as it tests only a sign, and our rule for telling a hop was settled after those runs.", "doubts": ["Some of these results are doubtful; see the notes after them."], "frame": "The wall lies in the xy plane, with the domain A above it and B below, and a step moves it upwards, so that B grows. From the non-polar parent, A's cations are shifted against its anions towards +x, and B's towards −x, and at a 90° wall both towards +z as well. A row is a line of atoms along x.", "meanings": "The binding energy is how far the lowest of the wall's places lies below the defect deep in the domain that it prefers. It's about zero or negative for a defect that repels the wall. It's counted from the named site, and another may be far lower even in a domain. The highest climb is the largest rise from any place to a later one as the wall passes, where steps beyond those calculated are taken to have the clean barrier.", "binding_energy_eV": {"r²SCAN+rVV10": 0.328, "r²SCAN": 0.35, "PBEsol": 0.341, "LDA": 0.342, "HSE06": 0.363}, "energy_deep_in_B_less_that_deep_in_A_eV": {"r²SCAN+rVV10": 0.0, "r²SCAN": 0.0, "PBEsol": 0.001, "LDA": 0.001, "HSE06": 0.0}, "clean_wall's_barrier_eV": {"r²SCAN+rVV10": 0.077, "r²SCAN": 0.071, "PBEsol": 0.086, "LDA": 0.103, "HSE06": 0.079}, "highest_climb_to_pass_the_defect_upwards_and_downwards_eV": {"r²SCAN+rVV10": [0.439, 0.405], "r²SCAN": [0.457, 0.421], "PBEsol": [0.46, 0.426], "LDA": [0.479, 0.445], "HSE06": [0.478, 0.442]}, "agreement": "The methods agree on the sign of the defect's binding energy to the wall, and span 10% of the largest value. The methods agree on the sign of the highest climb to pass the defect, in the harder direction, less the clean wall's barrier, and span 9% of the largest value.", "as_the_wall_passes": {"states": ["defect deep in A", "wall 5.3 Å below the defect", "top of band 1", "wall 2.7 Å below the defect", "top of band 2", "wall 0.4 Å above the defect", "top of band 3", "wall 5.3 Å above the defect", "top of band 4", "wall 7.8 Å above the defect", "defect deep in B"], "energies_eV": {"r²SCAN+rVV10": [0.0, -0.002, 0.076, -0.03, 0.073, -0.329, 0.11, 0.046, 0.111, 0.017, 0.0], "r²SCAN": [0.0, -0.001, 0.07, -0.03, 0.063, -0.35, 0.104, 0.048, 0.107, 0.019, 0.0], "PBEsol": [0.0, -0.002, 0.084, -0.037, 0.077, -0.341, 0.111, 0.046, 0.119, 0.016, 0.001], "LDA": [0.0, -0.003, 0.102, -0.041, 0.094, -0.342, 0.13, 0.047, 0.137, 0.016, 0.001], "HSE06": [0.0, -0.002, 0.073, -0.037, 0.068, -0.363, 0.111, 0.048, 0.115, 0.02, 0.0]}}, "in_r²SCAN+rVV10": {"clean_wall_energy_mJ_per_m2": 232, "single_domain": {"lattice_Å": {"a": 5.271, "b": 5.06, "c": 5.083}, "change_of_polarisation_as_the_wall_passes_by_Berry_phases_µC_per_cm2": 132.8}, "deep_in_A": {"a vacancy of O": {"distances_of_the_nearest_counter_ions_from_the_empty_site_Å": [2.04, 2.17, 2.18, 3.23]}, "furthest_move_of_a_host_atom": "O, by 0.09 Å"}, "deep_in_B": {"a vacancy of O": {"distances_of_the_nearest_counter_ions_from_the_empty_site_Å": [2.03, 2.17, 2.18, 3.24]}, "furthest_move_of_a_host_atom": "O, by 0.10 Å"}, "at_the_lowest_of_the_wall's_places": {"a vacancy of O": {"distances_of_the_nearest_counter_ions_from_the_empty_site_Å": [2.06, 2.06, 2.48, 2.92]}, "furthest_move_of_a_host_atom": "O, by 0.19 Å"}}, "from_the_last_filled_level_to_the_first_empty_one_on_the_k-mesh_deep_in_A_deep_in_B_and_at_the_lowest_place_eV": {"r²SCAN+rVV10": [1.37, 1.37, 1.27], "HSE06": [1.94, 1.94, 1.82], "with_the_walls_and_no_defect": {"r²SCAN+rVV10": 4.28, "HSE06": 5.4}}, "structure_in_r²SCAN+rVV10": {"about": "The atoms within 3.9 Å of the defect at the lowest of the wall's places, in Å from it.", "atoms": ["Zr -0.274 1.899 0.739", "Zr -0.084 -0.844 -1.874", "O 1.894 0.049 -1.394", "Zr 2.280 -0.867 0.427", "O 0.403 0.872 2.422", "O -1.449 -2.127 -0.759", "O -2.248 0.977 1.161", "O 1.096 -2.406 -0.723", "O 1.036 -1.775 1.837", "O -0.666 0.932 -2.637", "Zr -2.772 -0.833 0.388", "O 1.086 2.628 -0.728", "O -1.502 -1.846 1.954", "O 2.845 0.938 1.155", "Zr -0.244 -3.196 0.729", "O -3.000 -0.009 -1.506", "O -1.449 3.006 -0.760", "Zr -0.246 -0.849 3.350", "Zr 2.429 1.851 -2.208"]}, "notes_on_the_results": {"doubts": ["From 1 of its places all or part of the flat wall leant or moved, as it relaxed or in the search for lower forms."]}, "run_times": ["r²SCAN+rVV10 relaxation of the unit cell in our DFT code, with starts or steps proposed by the learned potential PET-MAD, and its Berry phases (12 atoms): 42 s on 8 vCPUs (AMD EPYC).", "r²SCAN+rVV10 relaxations and elastic bands of a clean wall in our DFT code, with starts or steps proposed by the learned potential PET-MAD and a rough term for long-range fields (96 atoms): 1,912 s on 16 vCPUs (Intel Xeon).", "r²SCAN+rVV10 single points in our DFT code, with a search for lower electronic states, 3 runs (96 to 192 atoms): 589 to 6,237 s each on 16 vCPUs (Intel Xeon).", "r²SCAN+rVV10 relaxations and elastic bands of the clean wall in the defect's cell, in our DFT code, with starts or steps proposed by the learned potential PET-MAD (192 atoms): 2,374 s on 32 vCPUs (AMD EPYC).", "r²SCAN+rVV10 relaxations of the defect with the wall at one place, in our DFT code, with starts or steps proposed by the learned potential PET-MAD, 8 runs (191 atoms): 305 to 761 s each on 16 vCPUs (AMD EPYC, Intel Xeon).", "r²SCAN+rVV10 relaxations in our DFT code, where the defect's forms at the wall's places differed, from each other's (191 atoms): 1,081 s on 16 vCPUs (Intel Xeon).", "a search by the learned potential PET-MAD for forms of the defect with one anion moved far, and r²SCAN+rVV10 relaxations in our DFT code of any low ones, 8 runs (191 atoms): 265 to 631 s each on 16 vCPUs (AMD EPYC, Intel Xeon).", "r²SCAN+rVV10 elastic bands of one step of the wall, in our DFT code, with starts or steps proposed by the learned potential PET-MAD, 4 runs (191 atoms): 1,037 to 3,531 s each on 16 vCPUs (AMD EPYC, Intel Xeon).", "r²SCAN relaxation of the unit cell in our DFT code, with starts or steps proposed by the learned potential PET-MAD, and its Berry phases (12 atoms): 49 s on 8 vCPUs (AMD EPYC).", "r²SCAN single points in our DFT code, with a search for lower electronic states, 2 runs (191 to 192 atoms): 1,275 to 1,439 s each on 16 vCPUs (AMD EPYC, Intel Xeon).", "PBEsol relaxation of the unit cell in our DFT code, with starts or steps proposed by the learned potential PET-MAD, and its Berry phases (12 atoms): 51 s on 8 vCPUs (AMD EPYC).", "PBEsol single points in our DFT code, with a search for lower electronic states, 2 runs (191 to 192 atoms): 203 to 416 s each on 16 vCPUs (AMD EPYC).", "LDA relaxation of the unit cell in our DFT code, with starts or steps proposed by the learned potential PET-MAD, and its Berry phases (12 atoms): 42 s on 8 vCPUs (AMD EPYC).", "LDA single points in our DFT code, with a search for lower electronic states, 2 runs (191 to 192 atoms): 201 to 415 s each on 16 vCPUs (AMD EPYC, Intel Xeon).", "HSE06 relaxation of the unit cell in our DFT code, with starts or steps proposed by the learned potential PET-MAD (12 atoms): 51 s on 8 vCPUs (AMD EPYC).", "HSE06 single points in our DFT code, with a search for lower electronic states, 2 runs (191 to 192 atoms): 3,836 to 8,312 s each on 32 vCPUs (Intel Xeon)."]}